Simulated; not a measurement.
{"formula": "MnThBr", "space_group": "P-3m1", "property": "band gap", "method": {"name": "HSE06, without phonons or spin–orbit coupling, but for the values that name the coupling", "program": "dft", "known_error": "In our tests on 44 magnetic insulators of 3d metals, HSE06 missed the measured gap, mostly an edge of absorption, by 0.7 eV on average, and was usually too wide."}, "notes": ["HSE06's band edges were sought on its k-mesh, at points where the ground state's bands lie at or near their edges, and where its own levels pointed to a narrower gap. So a place that symmetry doesn't fix is usually taken from those bands, and is only rough.", "HSE06 can hold up moments and open a false gap in a compound that is really a metal, as many with one d electron or a mixed valence are.", "That is with the moments along c, and is only an estimate, since a magnet's band edges may be other states in the two methods.", "Coordinates of k are in the reciprocal axes of the conventional cell.", "The remaining notes are on the crystal's structure and ground state.", "r²SCAN+rVV10 can choose the wrong magnetic order, or give one to a crystal that really has none."], "structure": {"cell": {"a": 4.183, "c": 10.952}, "sites": [["Mn", "2d", "1/3", "2/3", 0.0127], ["Th", "2c", 0, 0, 0.1809], ["Br", "2d", "1/3", "2/3", 0.6379]], "relaxed_in": "r²SCAN+rVV10", "starting_structure": "a calculated one from the Alexandria database"}, "values": {"band_gap_eV": 0.28, "gap_type": "indirect", "valence_top_at": "L", "conduction_bottom_at": "near k = (0.35, 0, 0.49)", "least_direct_gap_eV": 0.38, "least_direct_gap_at": "L", "band_gap_with_spin_orbit_eV": 0.27}, "ground_state": {"method": "r²SCAN+rVV10", "program": "dft", "energy_above_hull_meV_per_atom": 29, "band_gap_eV": 0.09, "band_gap_with_spin_orbit_eV": 0.07, "magnetic_order": "antiferromagnetic"}, "notes_on_the_results": {"notes": ["At their nearest, the two edges' k-points lie 0.26 Å⁻¹ apart.", "The gap with spin–orbit coupling is HSE06's, less the 0.01 eV that the coupling takes from the gap in r²SCAN+rVV10 on this structure.", "The coupling changes the ground state's gap by at most a third, and on average narrows its direct gaps by under a third of the least one, so the bands are taken not to be inverted by it."]}, "run_times": {"this_property": ["HSE06 single point with band energies, 2 runs (6 atoms, 50 k-points, spin-polarised): 45 s (bands at 5 k-points) and 58 s (bands at 7 k-points) on 16 vCPUs (Intel Xeon).", "PBEsol+U single point, 2 runs (6 atoms, 36 k-points, spin-polarised): 8 to 11 s each on 4 vCPUs (Intel Xeon).", "PBEsol+U search for the lowest filling of the orbitals (6 atoms, 36 k-points, spin-polarised, light settings): 9 s on 4 vCPUs (Intel Xeon).", "HSE06 single point (6 atoms, 50 k-points, spin-polarised): 20 s on 16 vCPUs (Intel Xeon).", "Together these used 35 vCPU-minutes."]}}